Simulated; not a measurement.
{"formula": "BaSr2TiO5", "space_group": "Immm", "property": "large polarons", "method": {"name": "r²SCAN, by Fröhlich's model and Feynman's solution of it, from the band masses, the Born charges and the vibrations at Γ", "program": "dft", "known_error": "In our tests on six simple semiconductors and halides, the electrons' coupling lay within 20% of the value that follows from measurements in five (listed by Devreese, arXiv:cond-mat/0004497) and was half of it in CuCl (whose measured phonon we took from memory), and holes, edges of d or f bands and compounds of Pb, Bi or Po weren't tested."}, "notes": ["Masses are in electron masses, at the polar phonons' energy from each band edge, and α is the Fröhlich coupling. The model leaves out short-range forces, which can trap a carrier whatever its α.", "Here k is in the reciprocal vectors of the cell that is given.", "The remaining notes are on the crystal's structure and ground state.", "In a wide-gap oxide of Ti, V, Nb, Ta, Mo or W, the gap in r²SCAN is typically 0 to 15% below the measured edge of absorption, by our tests."], "values": {"electron_frohlich_coupling": 4.58, "electron_polaron_binding_meV": 296, "electron_polaron_mass_m_e": 7.6, "hole_frohlich_coupling": 4.35, "hole_polaron_binding_meV": 290, "hole_polaron_mass_m_e": null, "mean_longitudinal_polar_phonon_meV": 61}, "structure": {"cell": {"a": 3.878, "b": 5.987, "c": 11.74}, "sites": [["Ba", "2a", 0, 0, 0], ["Sr", "4j", 0.5, 0, 0.2863], ["Ti", "2c", 0.5, 0.5, 0], ["O", "2d", 0.5, 0, 0.5], ["O", "8l", 0, 0.2309, 0.376]], "relaxed_in": "r²SCAN", "starting_structure": "a calculated one from the Alexandria database"}, "ground_state": {"method": "r²SCAN", "program": "dft", "energy_above_hull_meV_per_atom": 29, "magnetic_order": "none"}, "notes_on_the_results": {"notes": ["ε∞ is 4.30 and ε₀ is 47.7, and 1/ε∞ − 1/ε₀, as a mean over directions, is 0.210. The longitudinal polar modes that screen most lie between 36 and 81 meV.", "Electrons, at Γ: the conductivity mass is 2.2, and α uses ⟨√m⟩² = 2.0. Summed over the polar modes, α is 4.58, and with a mean phonon of 61 meV the length √(ħ/2mω) is 5.7 Å. The polaron is bound by 296 meV, and its mass is 7.6. So heavy a carrier, with so short a length, may really be a small polaron, which this model doesn't describe. Another valley at a point near k = (0.14, 0, 1), 0.11 eV further from the gap, is left out.", "Holes, at Γ: the conductivity mass is 1.9, and α uses ⟨√m⟩² = 1.9. Summed over the polar modes, α is 4.35, and with a mean phonon of 62 meV the length √(ħ/2mω) is 5.7 Å. The polaron is bound by 290 meV, and its mass is 9.9. With the band's anisotropy, the coupling adds to the polaron's mass, to first order, as α = 6.77 would in a round band. By direction and band, the masses run from about 0.46 to 10 or more, so one mass stands for them only roughly. The polaron's mass counts as no value, since at so strong a coupling it rises steeply with any error in α, and the carrier may trap itself. Many carriers would lie further from the edge than the band was followed, so the conductivity mass and the polaron's mass are rough. Another valley at the zone-boundary point k = (0.5, 0, 0.5), 0.10 eV further from the gap, is left out.", "Each band within 0.12 eV of an edge is calculated out to 0.4 Å⁻¹ from it, and interpolated smoothly between the calculated directions. The conductivity mass is from the carriers' mean squared speed in those bands, by Boltzmann's weights. Their kT is set to two fifths of the phonons' energy, so that a parabolic band's current would be carried at that energy.", "For the coupling and the range of masses, a band is taken as a parabola in each direction, which understates α and the polaron's mass where it flattens further out. Where it doesn't reach the phonons' energy, the parabola is fitted where it comes nearest to that, and is rough. In the coupling, a split-off band counts by its Boltzmann factor at 300 K, or is left out if it's over 0.04 eV away and flat in some direction. A polaron's mass is the conductivity mass times the factor that Feynman's whole solution gives for the ellipsoid that best fits its band."]}, "run_times": {"this_property": ["r²SCAN DFPT Γ-point phonons, permittivity and Born charges with their ground state (9 atoms, 64 k-points, further k-points of its own for the field's response): 32 s on 16 vCPUs (Intel Xeon).", "r²SCAN DFPT Γ-point phonons with their ground state (9 atoms, 240 k-points): 54 s on 16 vCPUs (Intel Xeon).", "r²SCAN single point with band energies, 7 runs (9 atoms, 64 k-points): from 9 s (bands at 10 k-points) to 16 s (bands at 56 k-points) on 4 vCPUs (Intel Xeon), summing to 72 s.", "Together these used 28 vCPU-minutes."]}}